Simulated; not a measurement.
{"formula": "YCuSe2", "space_group": "P2/m", "property": "point defect", "of": {"defect": "Cu vacancy"}, "method": {"name": "r²SCAN supercell at one k-point, searched from several starting structures in PBEsol, corrected for its size, and set against HSE06's band edges", "program": "VASP 6.6.1, with our DFT code for the band edges and the permittivity, and pydefect 0.10.1 for the correction"}, "notes": ["Charges from +1 to −1 were calculated, in a supercell of 48 atoms whose images lie 9.5 Å apart. There, at one mean-value k-point, away from Γ, VASP relaxed five defect structures with PBEsol, and then, with r²SCAN, the best at each charge that the defect held. A relaxation stops, often at its first step in the second functional, once it is predicted to gain under 4 meV more in the first or 8 meV in the second, and that gain is counted. One that runs out of steps may have up to 50 meV left. The size correction (after Kumagai and Oba) uses a static permittivity of 11.6 to 17.1 by axis.", "The remaining notes are on the crystal's structure and ground state.", "r²SCAN puts Cu's and Ag's filled d levels too high, so such a compound's gap is typically 0.6 to 1.1 eV too narrow, and can close."], "caution": "Some of these results are doubtful; see the notes after them.", "values": {"host_band_gap_eV": 1.61, "stable_charges": [0, -1], "transition_levels": [{"charges": "0/-1", "above_valence_band_eV": 0.03, "below_conduction_band_eV": 1.58, "kind": "shallow acceptor"}], "formation_energy_with_fermi_level_at_valence_band_top_eV": {"0": 0.83, "-1": 0.86}, "formation_energy_with_fermi_level_in_mid_gap_eV": 0.05, "growth_for_these_energies": {"favours_the_defect": "most", "chemical_potentials_from_elements_at_0_K_eV": {"Cu": 0.0}, "in_equilibrium_with": ["the phases into which the crystal would decompose, in its place", "elemental Cu"]}}, "structure": {"cell": {"a": 6.448, "b": 4.07, "c": 7.048, "beta": 91.22}, "sites": [["Y", "1a", 0, 0, 0], ["Y", "1f", 0, 0.5, 0.5], ["Cu", "2m", 0.3663, 0, 0.3397], ["Se", "2m", 0.2532, 0, 0.6718], ["Se", "2n", 0.2557, 0.5, 0.1711]], "relaxed_in": "r²SCAN", "starting_structure": "a calculated one from the Alexandria database"}, "ground_state": {"method": "r²SCAN", "program": "our DFT code", "energy_above_hull_meV_per_atom": 7, "magnetic_order": "none"}, "notes_on_the_results": {"notes": ["Aligned by the mean electrostatic potential, HSE06's valence-band top lies 0.48 eV below r²SCAN's, and its conduction-band bottom 0.07 eV above r²SCAN's, whose gap is 1.05 eV with the supercell's settings. Unless it is said below, a deep level stays put while those edges move, so its depth changes by that edge's shift.", "The level (0/−1) is shallow: no deeper state of its hole was found by a search that began in PBEsol, and a hydrogen-like model with a calculated band mass of 0.5 free-electron masses binds it by roughly 0.03 eV.", "At a charge of −1, its 4 nearest Se (at first 2.46 Å away) move about 0.05 Å outwards, and its nearest Cu (at first 2.81 Å away) moves about 0.05 Å inwards.", "These energies put the crystal 7 meV per atom above its competing phases of other formulas, which is within the functional's error, so it is taken as level with them, which narrows the chemical potentials' range or fixes them.", "With the Fermi level less than 0.75 eV below the conduction-band bottom its energy is below zero, so it would form until it had pushed the Fermi level back.", "Another form of this crystal is 4 meV per atom lower, so this one may be unstable to a distortion that this supercell can't hold."], "on_the_method": {"known_error": "This sort of defect wasn't checked systematically, but donors' levels deeper than 0.1 eV were 0.4 eV from measured ones on average, and anion vacancies' 0.6 eV; formation energies were 0.5 eV off for Schottky and Frenkel pairs, nearly all in halides, and a like calculation of neutral oxygen vacancies was 0.8 eV off."}}, "run_times": {"this_property": ["Our DFT code, r²SCAN single point (8 atoms, 48 k-points): 9 s on 4 vCPUs (Intel Xeon).", "Our DFT code, HSE06 single point with band energies (8 atoms, 105 k-points, bands at 3 k-points): 3.4 min on 16 vCPUs (Intel Xeon).", "Our DFT code, r²SCAN single point with band energies (8 atoms, 96 k-points, bands at 4 k-points): 24 s on 4 vCPUs (Intel Xeon).", "Our DFT code, r²SCAN DFPT Γ-point phonons, permittivity and Born charges with their ground state (8 atoms, 128 k-points, 432-point k-mesh for the density and further k-points of its own for the field's response): 4.1 min on 16 vCPUs (Intel Xeon).", "pydefect, finite-size charge corrections, 4 runs: 2 to 3 s each on 4 vCPUs (AMD EPYC), summing to 11 s.", "Its runs, timed or not, include those on the perfect crystal, and any on an element, but not those behind its hull of competing phases."]}}